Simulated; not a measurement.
{"formula": "NdCoO3", "space_group": "Pnma", "property": "infrared spectrum", "method": {"name": "r²SCAN+U (U = 2.3 eV on Co), from the harmonic vibrations at Γ and the Born charges", "program": "our DFT code", "known_error": "In our tests of r²SCAN on 200 measured infrared and Raman lines of 41 crystals, half of the frequencies were within 1.6% and nine in ten within 7%, soft ones worst, but no intensity was compared with a measurement; none of those tests used our PAW files with 4f in the core."}, "notes": ["By symmetry, the optical modes are 7Ag + 5B1g + 7B2g + 5B3g, seen in Raman spectra alone; 9B1u + 7B2u + 9B3u, seen in infrared spectra alone; and 8Au, seen in neither.", "Only a few kinds of bond are examined in naming a mode's motion, so it may also stretch others.", "The lines are at their harmonic, transverse frequencies. Stability away from Γ wasn't calculated. Intensities are areas, averaged over directions and for a mole of the formula as it's written. A relative one has the largest as 100, and is null where symmetry forbids the line. Brackets give the direction of the field that is absorbed. Only the main shares of the kinetic energy are given.", "The remaining notes are on the crystal's structure and ground state.", "A real form can lie above another if it is made at high pressure or temperature. DFT can also misrank two forms, as r²SCAN puts rutile above anatase, and hcp Co above bcc.", "Nd is calculated as trivalent, with its 4f electrons held in the core, so their moment and levels are left out. Its PAW file is pslibrary's, regenerated with an added f projector that was set by agreement with VASP.", "In a compound of low-spin Fe, Co or Ni without moments, the gap in r²SCAN+U can be too wide as well as too narrow."], "caution": "Some of these results are doubtful; see the notes after them.", "structure": {"cell": {"a": 5.334, "b": 7.549, "c": 5.354}, "sites": [["Nd", "4c", 0.0349, 0.25, 0.4929], ["Co", "4a", 0, 0, 0], ["O", "4c", 0.4924, 0.25, 0.5703], ["O", "8d", 0.2185, 0.5379, 0.7187]], "relaxed_in": "r²SCAN+U (U = 2.3 eV on Co)", "starting_structure": "a calculated one from the Materials Project"}, "values": {"infrared_active_lines": 25, "strongest_line_cm-1": 484, "its_intensity_km_per_mol": 524, "total_intensity_km_per_mol": 4723, "highest_polar_longitudinal_frequency_cm-1": 674, "lines": [{"frequency_cm-1": 86, "symmetry": "Ag", "relative_intensity": null, "raman_active": true, "kinetic_energy": "Nd 89%"}, {"frequency_cm-1": 98, "symmetry": "Au", "relative_intensity": null, "raman_active": false, "kinetic_energy": "Nd 92%"}, {"frequency_cm-1": 109, "symmetry": "B2g", "relative_intensity": null, "raman_active": true, "kinetic_energy": "Nd 97%"}, {"frequency_cm-1": 139, "symmetry": "B1u (∥ c)", "relative_intensity": 0, "raman_active": false, "kinetic_energy": "Nd 89%"}, {"frequency_cm-1": 143, "symmetry": "B3u (∥ a)", "relative_intensity": 6, "raman_active": false, "kinetic_energy": "Nd 84%"}, {"frequency_cm-1": 156, "symmetry": "B3g", "relative_intensity": null, "raman_active": true, "kinetic_energy": "Nd 99%"}, {"frequency_cm-1": 157, "symmetry": "B2g", "relative_intensity": null, "raman_active": true, "kinetic_energy": "Nd 98%"}, {"frequency_cm-1": 157, "symmetry": "Ag", "relative_intensity": null, "raman_active": true, "kinetic_energy": "Nd 90%"}, {"frequency_cm-1": 175, "symmetry": "B1g", "relative_intensity": null, "raman_active": true, "kinetic_energy": "Nd 59%, O 41%"}, {"frequency_cm-1": 188, "symmetry": "B3u (∥ a)", "relative_intensity": 33, "raman_active": false, "kinetic_energy": "Nd 44%, Co 37%, O 19%"}, {"frequency_cm-1": 190, "symmetry": "B2u (∥ b)", "relative_intensity": 35, "raman_active": false, "kinetic_energy": "Nd 41%, Co 38%, O 21%"}, {"frequency_cm-1": 191, "symmetry": "B1u (∥ c)", "relative_intensity": 36, "raman_active": false, "kinetic_energy": "Nd 40%, Co 38%, O 21%"}, {"frequency_cm-1": 198, "symmetry": "B1g", "relative_intensity": null, "raman_active": true, "kinetic_energy": "O 69%, Nd 31%"}, {"frequency_cm-1": 205, "symmetry": "Au", "relative_intensity": null, "raman_active": false, "kinetic_energy": "Co 62%, O 32%"}, {"frequency_cm-1": 214, "symmetry": "B2g", "relative_intensity": null, "raman_active": true, "kinetic_energy": "O 98%"}, {"frequency_cm-1": 215, "symmetry": "B2u (∥ b)", "relative_intensity": 0, "raman_active": false, "kinetic_energy": "Co 65%, O 35%"}, {"frequency_cm-1": 227, "symmetry": "Ag", "relative_intensity": null, "raman_active": true, "kinetic_energy": "O 84%, Nd 16%"}, {"frequency_cm-1": 264, "symmetry": "Au", "relative_intensity": null, "raman_active": false, "kinetic_energy": "Co 82%, O 18%"}, {"frequency_cm-1": 273, "symmetry": "Ag", "relative_intensity": null, "raman_active": true, "kinetic_energy": "O 99%"}, {"frequency_cm-1": 279, "symmetry": "B3u (∥ a)", "relative_intensity": 1, "raman_active": false, "kinetic_energy": "Co 74%, O 26%"}, {"frequency_cm-1": 289, "symmetry": "B3u (∥ a)", "relative_intensity": 13, "raman_active": false, "kinetic_energy": "O 92%"}, {"frequency_cm-1": 290, "symmetry": "B1u (∥ c)", "relative_intensity": 13, "raman_active": false, "kinetic_energy": "O 58%, Co 35%"}, {"frequency_cm-1": 311, "symmetry": "Au", "relative_intensity": null, "raman_active": false, "kinetic_energy": "O 88%"}, {"frequency_cm-1": 322, "symmetry": "B1u (∥ c)", "relative_intensity": 46, "raman_active": false, "kinetic_energy": "O 82%, Co 18%"}, {"frequency_cm-1": 334, "symmetry": "B2u (∥ b)", "relative_intensity": 70, "raman_active": false, "kinetic_energy": "O 60%, Co 40%"}, {"frequency_cm-1": 334, "symmetry": "B3g", "relative_intensity": null, "raman_active": true, "kinetic_energy": "O 100%"}, {"frequency_cm-1": 339, "symmetry": "B3u (∥ a)", "relative_intensity": 8, "raman_active": false, "kinetic_energy": "Co 64%, O 23%"}, {"frequency_cm-1": 341, "symmetry": "Ag", "relative_intensity": null, "raman_active": true, "kinetic_energy": "O 97%"}, {"frequency_cm-1": 351, "symmetry": "B1u (∥ c)", "relative_intensity": 18, "raman_active": false, "kinetic_energy": "Co 71%, O 28%"}, {"frequency_cm-1": 356, "symmetry": "B2u (∥ b)", "relative_intensity": 5, "raman_active": false, "kinetic_energy": "Co 79%, O 20%"}, {"frequency_cm-1": 364, "symmetry": "Au", "relative_intensity": null, "raman_active": false, "kinetic_energy": "Co 88%"}, {"frequency_cm-1": 365, "symmetry": "B3u (∥ a)", "relative_intensity": 95, "raman_active": false, "kinetic_energy": "O 70%, Co 30%"}, {"frequency_cm-1": 395, "symmetry": "B1u (∥ c)", "relative_intensity": 0, "raman_active": false, "kinetic_energy": "Co 67%, O 29%"}, {"frequency_cm-1": 396, "symmetry": "B2g", "relative_intensity": null, "raman_active": true, "kinetic_energy": "O 99%"}, {"frequency_cm-1": 405, "symmetry": "B1g", "relative_intensity": null, "raman_active": true, "kinetic_energy": "O 91%"}, {"frequency_cm-1": 441, "symmetry": "B2g", "relative_intensity": null, "raman_active": true, "kinetic_energy": "O 98%"}, {"frequency_cm-1": 457, "symmetry": "Au", "relative_intensity": null, "raman_active": false, "kinetic_energy": "O 73%, Co 25%"}, {"frequency_cm-1": 471, "symmetry": "B3g", "relative_intensity": null, "raman_active": true, "kinetic_energy": "O 100%"}, {"frequency_cm-1": 476, "symmetry": "B2u (∥ b)", "relative_intensity": 52, "raman_active": false, "kinetic_energy": "O 71%, Co 28%"}, {"frequency_cm-1": 477, "symmetry": "B1u (∥ c)", "relative_intensity": 17, "raman_active": false, "kinetic_energy": "O 91%"}, {"frequency_cm-1": 484, "symmetry": "B1u (∥ c)", "relative_intensity": 100, "raman_active": false, "kinetic_energy": "O 74%, Co 25%"}, {"frequency_cm-1": 486, "symmetry": "Ag", "relative_intensity": null, "raman_active": true, "kinetic_energy": "O 99%"}, {"frequency_cm-1": 489, "symmetry": "B3u (∥ a)", "relative_intensity": 8, "raman_active": false, "kinetic_energy": "O 78%, Co 22%"}, {"frequency_cm-1": 524, "symmetry": "B2g", "relative_intensity": null, "raman_active": true, "kinetic_energy": "O 100%"}, {"frequency_cm-1": 540, "symmetry": "B2u (∥ b)", "relative_intensity": 27, "raman_active": false, "kinetic_energy": "O 86%", "motion": "stretches Co–O"}, {"frequency_cm-1": 542, "symmetry": "Au", "relative_intensity": null, "raman_active": false, "kinetic_energy": "O 83%, Co 17%", "motion": "stretches Co–O"}, {"frequency_cm-1": 543, "symmetry": "B3u (∥ a)", "relative_intensity": 78, "raman_active": false, "kinetic_energy": "O 89%", "motion": "stretches Co–O"}, {"frequency_cm-1": 545, "symmetry": "B3u (∥ a)", "relative_intensity": 59, "raman_active": false, "kinetic_energy": "O 78%, Co 22%", "motion": "stretches Co–O"}, {"frequency_cm-1": 550, "symmetry": "B2u (∥ b)", "relative_intensity": 97, "raman_active": false, "kinetic_energy": "O 87%", "motion": "stretches Co–O"}, {"frequency_cm-1": 555, "symmetry": "Au", "relative_intensity": null, "raman_active": false, "kinetic_energy": "O 89%", "motion": "stretches Co–O"}, {"frequency_cm-1": 563, "symmetry": "B1u (∥ c)", "relative_intensity": 82, "raman_active": false, "kinetic_energy": "O 93%", "motion": "stretches Co–O"}, {"frequency_cm-1": 599, "symmetry": "B1g", "relative_intensity": null, "raman_active": true, "kinetic_energy": "O 100%", "motion": "stretches Co–O"}, {"frequency_cm-1": 600, "symmetry": "B3g", "relative_intensity": null, "raman_active": true, "kinetic_energy": "O 100%", "motion": "stretches Co–O"}, {"frequency_cm-1": 602, "symmetry": "Ag", "relative_intensity": null, "raman_active": true, "kinetic_energy": "O 100%", "motion": "stretches Co–O"}, {"frequency_cm-1": 663, "symmetry": "B1g", "relative_intensity": null, "raman_active": true, "kinetic_energy": "O 99%", "motion": "stretches Co–O"}, {"frequency_cm-1": 690, "symmetry": "B2g", "relative_intensity": null, "raman_active": true, "kinetic_energy": "O 100%", "motion": "stretches Co–O"}, {"frequency_cm-1": 705, "symmetry": "B3g", "relative_intensity": null, "raman_active": true, "kinetic_energy": "O 100%", "motion": "stretches Co–O"}]}, "ground_state": {"method": "r²SCAN+U", "program": "our DFT code", "energy_above_hull_meV_per_atom": 7, "magnetic_order_without_4f_moments": "none"}, "notes_on_the_results": {"notes": ["The second strongest line, at 550 cm⁻¹, is 97% as strong as the strongest, so a small error could make them change places.", "The Born charges, as means over directions and each element's atoms, are 4.16 for Nd, 3.32 for Co and −2.49 for O. A line's dipole needn't follow from the mean Born charges, since their principal values run from −3.69 to −1.75 for O.", "The remaining notes are on the crystal's structure and ground state.", "The crystal lies 7 meV per atom above another structure of this formula, one built by analogy with a form of LaCoO₃, in space group R-3c."]}, "run_times": {"this_property": ["Our DFT code, r²SCAN+U DFPT Γ-point phonons, permittivity and Born charges with their ground state (20 atoms, 72 k-points, 288-point k-mesh for the field's response in a reduced basis): 16 min on 16 vCPUs (Intel Xeon)."]}}